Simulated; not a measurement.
{"formula": "SrAs2O6", "space_group": "P-31m", "property": "point defect", "of": {"defect": "Mo on As's site"}, "method": {"name": "r²SCAN supercell at one k-point, searched from several starting structures in PBEsol, corrected for its size, and set against HSE06's band edges", "program": "VASP 6.6.1, with our DFT code for the band edges and the permittivity, our DFT code for the search for higher spins, and pydefect 0.10.1 for the correction"}, "notes": ["Charges from +1 to −1 were calculated, in a supercell of 72 atoms whose images lie 9.7 Å apart. There, at one mean-value k-point, away from Γ, VASP relaxed seven defect structures with PBEsol, and then, with r²SCAN, the best at each charge that the defect held. A relaxation stops, often at its first step in the second functional, once it is predicted to gain under 4 meV more in the first or 8 meV in the second, and that gain is counted. One that runs out of steps may have up to 50 meV left. The size correction (after Kumagai and Oba) uses a static permittivity of 6.9 to 11.0 by axis.", "Where Mo has a partly filled d or f shell, its levels are less sure, since r²SCAN misplaces such a shell.", "The remaining notes are on the crystal's structure and ground state.", "The gap in r²SCAN is typically 20 to 30% too narrow, by our tests."], "caution": "Some of these results are doubtful; see the notes after them.", "values": {"host_band_gap_eV": 5.59, "stable_charges": [1, 0, -1], "transition_levels": [{"charges": "+1/0", "above_valence_band_eV": 3.0, "below_conduction_band_eV": 2.59}, {"charges": "0/-1", "above_valence_band_eV": 4.79, "below_conduction_band_eV": 0.81}], "formation_energy_with_fermi_level_at_valence_band_top_eV": {"+1": -1.7, "0": 1.3, "-1": 6.09}, "formation_energy_with_fermi_level_in_mid_gap_eV": 1.09, "growth_for_these_energies": {"favours_the_defect": "most", "chemical_potentials_from_elements_at_0_K_eV": {"Mo": -4.2, "As": -1.11}, "in_equilibrium_with": ["solid As₂O₃ from the Materials Project", "solid Mo₉O₂₆ from the Materials Project", "solid SrMoO₄ from the Materials Project"]}, "unpaired_electrons": {"+1": 0, "0": 1, "-1": 2}, "capture_of_a_carrier": {"charge_before": 0, "captures": "hole", "zero_phonon_line_eV": 3.0, "relaxation_energy_eV": 0.96, "mean_phonon_energy_meV": 77, "huang_rhys_factor": null, "classical_barrier_to_nonradiative_capture_eV": null, "emission_peak_if_radiative_eV": 2.04, "emission_width_at_300_K_eV": 0.67}}, "structure": {"cell": {"a": 4.871, "c": 5.461}, "sites": [["Sr", "1a", 0, 0, 0], ["As", "2d", "1/3", "2/3", 0.5], ["O", "6k", 0.3829, 0, 0.31]], "relaxed_in": "r²SCAN", "starting_structure": "a calculated one from the Materials Project"}, "ground_state": {"method": "r²SCAN", "program": "our DFT code", "energy_above_hull_meV_per_atom": 0, "magnetic_order": "none"}, "notes_on_the_results": {"notes": ["Aligned by the mean electrostatic potential, HSE06's valence-band top lies 0.84 eV below r²SCAN's, and its conduction-band bottom 0.38 eV above r²SCAN's, whose gap is 4.37 eV with the supercell's settings. Unless it is said below, a deep level stays put while those edges move, so its depth changes by that edge's shift.", "At a charge of +1, it has 6 O at 1.91 Å, where As had 6 O at 1.84 Å. At a charge of 0, with one unpaired electron and 88% of the atoms' spin on one Mo, it has 6 O at 1.95 Å, where As had 6 O at 1.84 Å. At a charge of −1, with two unpaired electrons and 84% of the atoms' spin on one Mo, it has 6 O at 1.94 to 2.04 Å, where As had 6 O at 1.84 Å.", "Where a closed shell's last filled and first empty orbitals lay close in energy and were at least partly localised, our DFT code relaxed it in r²SCAN both without spin and as a triplet. For the charge of −1, where they lay 0.84 eV apart, the triplet was then relaxed in VASP too, and there it lies 0.37 eV lower than the closed shell, and so takes its place. No state with opposed spins and no net moment was sought.", "At a charge of 0 the defect can capture a hole from the valence-band top, which frees 3.00 eV. The atoms then move, by 1.7 amu^½ Å in mass-weighted distance, and give 0.96 eV to phonons, so the emission peaks at 2.04 eV. Of that relaxation, 0.46 eV is the correction for the cell's size, mostly for the ions' polarisation beyond it. The motion and its forces are only those within the cell. By the forces that set off that motion, the phonons' mean energy is 77 meV. That makes the band 0.64 eV wide at half its height in the cold, and 0.67 eV at 300 K. The classical barrier to capture and the Huang–Rhys factor are too sensitive to the small forces that were left on the initial structure to be given. Any error in HSE06's gap passes into these energies. Stiff modes rule the phonons' mean energy, so a Huang–Rhys factor made from it would be a lower bound. This isn't the light of a transition within Mo's own d or f shells, which wasn't calculated. The hole is taken from its band's edge, though by this method it first traps itself in this crystal, by 0.89 eV, which would lower the zero-phonon line by as much. In our tests in GaN, this method's emission peaks were 0.15 to 0.9 eV too low.", "O₂ is taken as no richer than at 1000 K and 1 bar, and all else is at 0 K. With the Fermi level less than 1.70 eV above the valence-band top its energy is below zero, so it would form until it had pushed the Fermi level back.", "Each charge's spin was chosen at a k-point that splits degenerate levels, and in PBEsol unless another came close there or a triplet was run as above, so a higher one may be the true one. Only the nearest neighbours are listed, so longer bonds may be left out. HSE06 often makes so wide a gap too narrow, by a few tenths of an eV or, in the widest, by over 2 eV, so levels may lie further from one edge or both than is given, and one just inside the true gap may be missed. The edges' error also passes into the formation energies of charged states, and of those with a shallow or localised carrier.", "Another form of this crystal is 1 meV per atom lower, so this one may be unstable to a distortion that this supercell can't hold."], "on_the_method": {"known_error": "Twenty donors' levels were 0.15 eV from measured ones on average, but the seven deeper than 0.1 eV were 0.4 off and the worst 1.4; formation energies were 0.5 eV off for Schottky and Frenkel pairs, nearly all in halides, and a like calculation of neutral oxygen vacancies was 0.8 eV off."}}, "run_times": {"this_property": ["Our DFT code, r²SCAN single point (9 atoms, 96 k-points): 3 s on 4 vCPUs (AMD EPYC 9R45).", "Our DFT code, HSE06 single point with band energies (9 atoms, 4×4×4 k-mesh, bands at 5 k-points): 32 s on 16 vCPUs (Intel Xeon).", "Our DFT code, r²SCAN single point with band energies (9 atoms, 6×6×6 k-mesh, bands at 4 k-points): 6 s on 4 vCPUs (Intel Xeon).", "Our DFT code, r²SCAN DFPT Γ-point phonons, permittivity and Born charges with their ground state (9 atoms, 96 k-points, further k-points of its own for the field's response): 12 s on 16 vCPUs (AMD EPYC).", "pydefect, finite-size charge corrections, 11 runs: 2 to 3 s each on 4 vCPUs, summing to 23 s.", "Our DFT code, r²SCAN relaxation of a supercell's atoms, to compare its spins, 2 runs (72 atoms, 1 k-point): 3.5 min (5 steps) and 11 min (spin-polarised, 7 steps) on 4 vCPUs (Intel Xeon).", "Its runs, timed or not, include those on the perfect crystal, and any on an element, but not those behind its hull of competing phases."]}}